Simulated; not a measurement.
{"formula": "Ca2IrCuAl4", "space_group": "Amm2", "property": "Bader charges", "method": {"name": "r²SCAN, with Bader's analysis of the density", "program": "our DFT code", "known_error": "In our tests on over 100 crystals, our DFT code's and VASP's mean charges of an element differed by 0.01 e in the median, and by about 0.3 e at most, in perchlorates, where our DFT code's match a calculation with all the electrons."}, "notes": ["Sites are numbered by element in the order of the structure's list, and are given only where an element's atoms differ by 0.05 e or more.", "A Bader charge is not an oxidation state: in a salt it's usually smaller, and in an alloy it also counts how the atoms share the space.", "Our own script averages the atoms' charges, and gives any maximum of the density on a bond between two like atoms of a non-metal or metalloid to those atoms.", "Electrons between the atoms, as in an electride, count as an atom's unless the density has a maximum there.", "The values leave out spin–orbit coupling."], "values": {"mean_charges_e": {"Ca": 1.36, "Ir": -4.24, "Cu": -2.51, "Al": 1.01}, "charges_of_unlike_sites_e": {"Al1": 1.17, "Al2": 0.85}, "mean_basin_volumes_Å3": {"Ca": 14.2, "Ir": 39.8, "Cu": 27.7, "Al": 15.0}}, "structure": {"cell": {"a": 7.151, "b": 4.128, "c": 10.572}, "sites": [["Ca", "2a", 0, 0, 0], ["Ca", "2b", 0.5, 0, 0.1105], ["Ir", "2a", 0, 0, 0.2737], ["Cu", "2b", 0.5, 0, 0.8357], ["Al", "4c", 0.1923, 0, 0.724], ["Al", "4c", 0.3097, 0, 0.3891]], "relaxed_in": "r²SCAN", "starting_structure": "a calculated one from the Open Quantum Materials Database"}, "ground_state": {"method": "r²SCAN", "program": "our DFT code", "energy_above_hull_meV_per_atom": 17, "magnetic_order": "none"}, "run_times": {"this_property": ["Our DFT code, r²SCAN single point with Bader charges (8 atoms, 576 k-points): 30 s on 4 vCPUs (AMD EPYC)."]}}